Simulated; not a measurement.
{"formula": "ScCoRuSn", "space_group": "F-43m", "property": "magnetic ground state among collinear orders", "method": {"name": "r²SCAN", "program": "dft", "known_error": "On metals of V to Ni other than oxides and halides in our tests, it told rightly whether a magnet has a net moment or is an antiferromagnet in 82 of 96, made strong magnets' net moments 14% too large on average, and gave moments to 13 of 22 that have no magnetic order. Its competing phases and elements may have used one too. Put on one zero, their energies agreed within 0.13 meV per atom in nine of ten, but about one magnetic run in fifty ended in another state."}, "notes": ["The moments are spins alone, and a site's is that within a sphere whose radius is about 0.4 of its atom's shortest bond.", "The values with spin–orbit coupling rest on a further run, with no atom moved and the spins started along c. All the others leave it out.", "r²SCAN puts the magnetic metals Cr, Fe and Co too low in energy beside many of their compounds, so one that has been made can seem unstable, most of all where that element is among its competing phases.", "r²SCAN can give a metal moments that are too large, or that the real one lacks, and can choose the wrong order."], "caution": "Some of these results are doubtful; see the notes after them.", "structure": {"cell": {"a": 6.293}, "sites": [["Sc", "4a", 0, 0, 0], ["Co", "4c", 0.25, 0.25, 0.25], ["Ru", "4d", 0.75, 0.75, 0.75], ["Sn", "4b", 0.5, 0.5, 0.5]], "relaxed_in": "r²SCAN", "starting_structure": "a calculated one from the Open Quantum Materials Database"}, "values": {"magnetic_order": "antiferromagnetic", "kind_of_order_is_decided_in_this_method": true, "net_moment_μB_per_formula_unit": 0.0, "site_moments_μB": {"Sc": [0.04, -0.04], "Co": [1.01, -1.01], "Ru": [0.03, -0.03]}, "with_spin_orbit": {"sizes_of_spin_moments_μB": {"Co": 1.0}}, "without_it_on_the_same_k_points": {"sizes_of_spin_moments_μB": {"Co": 1.01}}, "list_of_orders": [{"order": "the ground state's order (spins opposed in half of the Co–Co pairs at 4.43 Å)", "energy_meV_per_magnetic_atom": -21}, {"order": "spins opposed in 2/3 of the Co–Co pairs at 4.43 Å (0.7 μB on Co)", "energy_meV_per_magnetic_atom": -13.2}, {"order": "parallel spins on Co (0.4 μB on Co)", "energy_meV_per_magnetic_atom": 0}, {"order": "no moments", "energy_meV_per_magnetic_atom": 5.0}]}, "ground_state": {"method": "r²SCAN", "program": "dft", "energy_above_hull_meV_per_atom": 63}, "notes_on_the_results": {"notes": ["A first run with spin–orbit coupling lost most or all of the spin moments, or their order. So the values with the coupling are from a repeat from larger moments, which ended with a free energy 8.7 meV per atom lower. The first runs, with the coupling and without it, were on the DFT code, and the repeats on 0.2.0.", "By their coarse meshes of k-points, the list's energies can be several meV off.", "Spins are opposed in half of the Co–Co pairs at 4.45 Å and in all at 6.29 Å. The spins form alternating (111) layers, 3.6 Å apart.", "This is the lowest state found from five collinear starts. The list's distances and energies, per Co, are from rougher runs with fewer k-points, on the structure relaxed from parallel spins. With the two compared states relaxed and with the full k-points, this state lies 27 meV per Co below the state whose large Co spins are parallel."]}}